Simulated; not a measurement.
{"fragment": "ScCp3", "formula": "ScC15H15", "covered_by": "Sc*, 21 in the cell, or 10.3 a nm²", "abbreviations": {"Cp": "cyclopentadienyl, C5H5"}, "face": "Al₃Sc(111)", "about": "Part of a network of reactions for the thermal atomic layer deposition of Al3Sc on itself. The slab was cut from the crystal at rev-vdW-DF2's lattice (a = 4.094 Å), and is 7.3 Å thick, with its lowest 50% of atoms held and Al and Sc outermost. In rev-vdW-DF2 it had the lowest surface energy of 9 endings of 5 low-index faces that aren't polar, each in its smallest cell, at chemical potentials midway between those of the film's equilibria with its two neighbouring solids. In rev-vdW-DF2's tests of this slab with Cl, CO and an adatom, a finer k-mesh than the energies' moved an energy of adsorption by up to 0.03 eV (2.3%), a wider cell (where the site was the same) by 0.04 eV (2.8%), and more held layers by 0.11 eV (7.6%), where the percentages are of those energies' mean size.", "method": "Plane-wave PAW DFT in our DFT code. rev-vdW-DF2 made the structures and vibrations, from starts that learned potentials proposed, and r²SCAN+rVV10, optB88-vdW and RPBE are single points on those structures. optB88-vdW is close kin to rev-vdW-DF2, so their agreement shows little. RPBE has no dispersion, so it binds large fragments too weakly, to the slab and to each other. A star marks what is adsorbed. Energies are electronic, with no zero-point energy unless they say so. PET-MAD ran with D3 dispersion. The slab is Al84Sc28, with its lowest 56 atoms held, in a cell of 2.03 nm² by 30 Å, with a dipole correction. Its k-mesh is 2×2 shifted for structures and 2×2 shifted for energies, which are extrapolated from a Gaussian smearing of 0.2 eV. Each energy had a search for lower electronic states. rev-vdW-DF2's also tested for a magnet, and the other methods have spin only where it found one. But r²SCAN+rVV10, which favours magnets, was tried with spin on this layer in any case. In a bond or a structure the slab's atoms are marked (s) and the layer's (l), and z is from the slab's highest atom under the layer alone. Atoms count as bonded within 1.22 times the sum of their covalent radii plus 0.1 Å, and hollows of different stacking aren't told apart. Wavenumbers are with the slab held still, so by the reduced mass the stretch of a bond to one of its atoms is too low, by up to about half where that atom is much the lighter. The layer is held still too, so the stretch of a heavy atom's bond to one of its light atoms can be several times too low. The layer serves as the surface. Its atoms stay near their places in the lowest arrangement found in which all touch the slab, and none of the slab's moves by over about 1.8 Å. Each energy is taken against that layer alone. Whatever the equation names is added to the whole layer. Whether such a layer would form, or last at a process's temperature, isn't tested here.", "the_layer_alone_in_rev-vdW-DF2": {"copies_by_their_bonds": {"Sc to 3 Al": 14, "Sc to 1 Sc": 7}, "contacts_of_bonding_length_between_copies": {"Sc–Sc": 63}}, "known_errors": ["Against 9 binding energies of H, O and small molecules on Ru, Rh and Ir, derived from measurements, the mean absolute error was 0.33 eV (29% of the mean size) in rev-vdW-DF2, 0.49 (43%) in r²SCAN+rVV10, 0.33 (29%) in optB88-vdW and 0.29 (25%) in RPBE. In rev-vdW-DF2, all of them were too strong. RPBE's error is mostly that of NH₃ and two alkanes, which it binds too weakly or not at all. In rev-vdW-DF2, 7 differences between them of over 0.2 eV (0.61 on average) were 25% off, and 100% had the right sign. So rev-vdW-DF2 missed our pass mark (0.2 eV and 25%, with differences under 50% off and 85% right in sign). Trends between faces are barely tested. No measured case had a halogen, a precursor or a large ligand, or was on Mo or a compound.", "In all 26 whole reactions that were checked against tabulated enthalpies (of metal halides, carbonyls and RuO₄), all four methods put the way from the gaseous precursor to the film too far uphill, by a mean 1.6 to 1.9 eV a molecule (47% to 57% of the mean size). Their spread doesn't show this error, and how it's shared among the steps is unknown.", "That check is of clean faces. Among spectators only two values were checked, water's binding among O on Ru and CO's barrier to burning among O on Rh (with 0.44 of a layer, against the measured 0.5), and the mean absolute error was 0.18 eV (20% of the mean size) in rev-vdW-DF2, 0.33 (37%) in r²SCAN+rVV10, 0.18 (21%) in optB88-vdW and 0.27 (30%) in RPBE. These are too few for a pass.", "A lower arrangement may exist. A fragment that is no step's reactant has seldom had such a start.", "Of 161 random states and tops on covered faces, a search twice as long from another seed found one lower by over 0.1 eV for 29 (18%), by 1.12 eV at most, and only a higher one for 25. It found one for 1 of the 2 that had none.", "In 14 random cases with no spin in the narrower cells, VASP's r²SCAN+rVV10 gave the saddles' heights over their two ends within 0.008 eV of this program's on average (1.0% of their mean size), and 0.04 eV at worst."], "search": "The learned potential PET-MAD relaxed 112 starts, and then 96 changes to the lowest. The starts brought the free molecule down onto the layer, so a lower form may lie behind a barrier. Another learned potential relaxed the lowest again, with more starts. DFT relaxed 4 of the proposed structures.", "reaction": "ScCp3(g) → ScCp3*", "its_energy_eV": {"covered": {"rev-vdW-DF2": -4.06, "r²SCAN+rVV10": -4.23, "optB88-vdW": -4.04, "RPBE": -0.79, "range": "3.44 eV, 105% of their mean size (0.19 eV without RPBE)", "signs": "agree"}, "clean": {"rev-vdW-DF2": -1.47, "r²SCAN+rVV10": -1.48, "optB88-vdW": -1.51, "RPBE": -0.22}}, "rise_from_the_clean_face_eV": {"rev-vdW-DF2": -2.58, "r²SCAN+rVV10": -2.76, "optB88-vdW": -2.53, "RPBE": -0.57, "range": "2.19 eV, 104% of their mean size (0.23 eV without RPBE)", "signs": "agree"}, "in_rev-vdW-DF2": {"bonded": "Sc to 2 Sc; C to 2 Sc; C to 3 Sc (×9); H to 3 Sc (×2)", "bonded_on_the_clean_face": "C to 1 Sc (×5)", "bonds_to_the_slab_Å": {"Sc1–Sc(l)": [3.0, 3.27], "C12–Sc(l)": [2.21, 2.61], "C14–Sc(l)": [2.33, 2.42, 2.77], "C16–Sc(l)": [2.33, 2.48, 2.61], "C18–Sc(l)": [2.4, 2.54, 2.77], "C20–Sc(l)": [2.38, 2.39, 2.69], "H21–Sc(l)": [2.06, 2.1, 2.11], "C22–Sc(l)": [2.31, 2.44, 2.67], "C24–Sc(l)": [2.43, 2.54, 2.72], "C26–Sc(l)": [2.38, 2.47, 2.76], "H27–Sc(l)": [2.07, 2.14, 2.18], "C28–Sc(l)": [2.23, 2.67, 2.8], "C30–Sc(l)": [2.35, 2.38, 2.79]}, "own_bonds_Å": {"Sc1–C2": 2.47, "Sc1–C4": 2.47, "C2–C4": 1.43, "Sc1–C6": 2.46, "C4–C6": 1.41, "Sc1–C8": 2.43, "C6–C8": 1.43, "Sc1–C10": 2.47, "C2–C10": 1.41, "C8–C10": 1.43, "C12–C14": 1.56, "C14–C16": 1.52, "Sc1–C18": 2.49, "C16–C18": 1.55, "Sc1–H19": 2.1, "C18–H19": 1.16, "Sc1–C20": 2.28, "C12–C20": 1.55, "C18–C20": 1.53, "C20–H21": 1.23, "Sc1–C24": 2.46, "C22–C24": 1.55, "Sc1–H25": 2.06, "C24–H25": 1.17, "Sc1–C26": 2.29, "C24–C26": 1.54, "C26–H27": 1.21, "C26–C28": 1.55, "C22–C30": 1.51, "C28–C30": 1.54}, "bader_charge_e": -5.64, "bader_charges_e": {"Sc1": 1.54, "C2": -0.16, "C4": -0.16, "C6": -0.13, "C8": -0.24, "C10": -0.13, "C12": -0.55, "C14": -0.55, "C16": -0.57, "C18": -0.55, "C20": -0.58, "C22": -0.56, "C24": -0.56, "C26": -0.56, "C28": -0.54, "C30": -0.55}, "work_function_eV": {"the_layer_alone": 3.72, "with_it": 3.38}, "wavenumbers_cm-1": "38 44 67 99 115 160 174 182 205 209 248 256 273 282 283 304 320 334 343 347 370 410 417 523 526 591 593 602 604 618 624 667 669 728 733 760 762 778 782 800 813 823 825 829 837 837 850 854 865 872 880 886 953 966 976 981 986 996 1042 1049 1055 1059 1112 1132 1146 1169 1179 1223 1232 1238 1336 1340 1344 1353 1370 1376 1415 1421 1580 1695 2189 2248 2805 2811 2837 2849 2868 2879 2953 3120 3128 3137 3144", "structure_Å": "Sc1 0.00 0.00 5.47; C2 -0.44 0.80 7.76; H3 0.33 1.35 8.31; C4 -0.64 -0.61 7.77; H5 -0.05 -1.33 8.33; C6 -1.75 -0.90 6.95; H7 -2.15 -1.90 6.76; C8 -2.23 0.32 6.39; H9 -3.17 0.44 5.84; C10 -1.43 1.37 6.93; H11 -1.55 2.43 6.72; C12 -1.79 -2.60 3.91; H13 -2.60 -2.49 4.65; C14 -0.97 -3.92 4.07; H15 -1.29 -4.52 4.95; C16 0.50 -3.56 4.02; H17 1.14 -4.17 4.68; C18 0.67 -2.02 4.17; H19 1.06 -1.79 5.24; C20 -0.72 -1.47 3.88; H21 -0.75 -1.00 2.75; C22 1.79 3.08 4.03; H23 2.65 3.38 4.67; C24 1.34 1.60 4.17; H25 1.62 1.25 5.25; C26 -0.17 1.67 3.91; H27 -0.39 1.24 2.80; C28 -0.67 3.14 3.95; H29 -1.48 3.35 4.68; C30 0.60 4.00 4.11; H31 0.58 4.70 4.97; Sc(l) 1.18 -0.24 2.43; Sc(l) -2.21 0.34 3.46; Sc(l) -3.88 -2.27 2.38; Sc(l) -0.76 -2.92 1.98; Sc(l) -2.68 -5.28 3.02; Sc(l) 0.46 -5.64 2.45; Sc(l) 2.46 -3.00 2.90; Sc(l) 3.39 1.86 2.89; Sc(l) 2.54 5.10 2.45; Sc(l) 0.42 2.97 2.01; Sc(l) -0.56 5.77 3.02; Sc(l) -2.80 3.53 2.40"}, "notes": ["ScCp3* is bound differently on the clean face (C to 1 Sc (×5)), so the two faces' values are of unlike states."], "doubts": ["Some of these results are doubtful; see the notes after them."], "notes_on_the_results": {"doubts": ["ScCp3* has a moment in r²SCAN+rVV10 that differs from rev-vdW-DF2's by over 2 μB, so that energy may include the slab's own magnetism.", "In rev-vdW-DF2 1 of 4 starts of ScCp3* didn't stay as they were. The lowest of those became ScH(cyclo[CCHCHCHCH])(Cp)* + (Cp)*, 1.96 eV below the given state, which may be short-lived.", "On PET-MAD 19 of 112 starts of ScCp3* broke up, so it may split as it lands. Its state is only the lowest that stayed whole.", "The layer alone has a moment in r²SCAN+rVV10 that differs from rev-vdW-DF2's by over 2 μB, so that energy may include the slab's own magnetism."]}, "run_times": ["a search for a fragment's layers with the learned potential PET-MAD (147 atoms): 5,693 s on 16 vCPUs (Intel Xeon).", "anneals by molecular dynamics, and relaxations with a learned potential, and not DFT (133 atoms): 142 s on one shared H100.", "relaxations with a learned potential, and not DFT, 2 runs (133 to 164 atoms): 1 to 45 s each on one shared H100.", "rev-vdW-DF2 relaxation of a slab in our DFT code, 10 runs (133 to 164 atoms): 166 to 9,861 s each on 16 vCPUs (AMD EPYC, Intel Xeon).", "rev-vdW-DF2 single point on a slab in our DFT code, with a search for lower electronic states, 4 runs (133 to 164 atoms): 47 to 908 s each on 16 vCPUs (AMD EPYC, Intel Xeon).", "a search for a fragment's poses with the learned potential PET-MAD (164 atoms): 2,170 s on 16 vCPUs (Intel Xeon).", "r²SCAN+rVV10 single point on a slab in our DFT code, with a search for lower electronic states, 4 runs (133 to 164 atoms): 258 to 3,378 s each on 16 vCPUs (AMD EPYC, Intel Xeon).", "optB88-vdW single point on a slab in our DFT code, with a search for lower electronic states, 2 runs (133 to 164 atoms): 69 to 119 s each on 16 vCPUs (AMD EPYC).", "RPBE single point on a slab in our DFT code, with a search for lower electronic states, 2 runs (133 to 164 atoms): 65 to 69 s each on 16 vCPUs (AMD EPYC).", "rev-vdW-DF2 force constants of an adsorbate by finite differences in our DFT code, 6 runs (164 atoms): 950 to 3,518 s each on 16 vCPUs (AMD EPYC, Intel Xeon)."]}